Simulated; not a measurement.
{"title": "Selective deposition: Ru(tmm)(CO)₃ [tricarbonyl(trimethylenemethane)ruthenium] on a layer of the inhibitor Si(nPr)Cl₃ [trichloro(propyl)silane] on bare Ru(0001)", "layer": {"each_molecule_binds_by": "Si(nPr)Cl₃ → SiC₃H₇Cl* + 2 Cl*", "molecules_in_the_full_cell": 2, "molecules_per_nm2": 1.3, "note": "The layer is taken as given here, whether or not it would form and last at a process's temperature."}, "notation": "A star marks what is bound to the surface, and an inhibitor's group is written as its formula in square brackets.", "series": [{"series": "Selective deposition: Ru(tmm)(CO)₃ [tricarbonyl(trimethylenemethane)ruthenium] on a layer of Si(nPr)Cl₃ [trichloro(propyl)silane] on each surface", "what_changes": "the surface"}, {"series": "Selective deposition: each precursor on a layer of Si(nPr)Cl₃ [trichloro(propyl)silane] on bare Ru(0001)", "what_changes": "the precursor"}, {"series": "Selective deposition: Ru(tmm)(CO)₃ [tricarbonyl(trimethylenemethane)ruthenium] on a layer of each inhibitor on bare Ru(0001)", "what_changes": "the inhibitor"}], "method": {"slab": "The slab was cut from the bulk crystal, with 4 atomic layers. The lowest 2 are held at the bulk's places. Its pattern was then repeated in a wider cell. Learned potentials proposed the layer's packing. For this record DFT relaxed all but the 50 held atoms of the slab's 128 (Ru₁₀₀Si₂C₆H₁₄Cl₆), in a periodic cell of 13.49 by 13.49 Å at 120° (1.57 nm²) that is 25 Å high. Those atoms and that height are the full layer's.", "dft": "Plane-wave PAW DFT, with a cutoff of 540 eV (around which the plane waves fade out), a 2×2 mesh of k-points shifted from Γ by 0.5 and 0.5 of a step, Gaussian smearing of 0.2 eV and a dipole correction. Each gas is one molecule in a box, at the same cutoff. Structures were converged on r²SCAN+rVV10's own forces, to 0.05 eV/Å, or at worst 0.1, unless a doubt says otherwise, by our optimiser, in which a learned potential only chooses the next point. Each energy is then a single point with a search for lower electronic states, magnetic ones included. The values in optB88-vdW and rev-vdW-DF2 are such single points on r²SCAN+rVV10's structures, and not those methods' own minima or saddles.", "search": "The structures were proposed by the potential PET-MAD (PET-MAD-S 1.6, learned from r²SCAN without spin), with D3(BJ) added. For binding, the whole precursor was dropped on the layer from up to 32 starts, and the lowest were briefly annealed with the layer. A reaction's own start counts as bound too, unless the potential's way in to it has a hump that would hinder it. A lower start behind such a hump is noted, or listed as a reaction if it binds by over 1.8 eV. Each search's energies count from the lowest, in DFT, of a few forms of the layer alone, among them any lower one that it had itself made. These reactions were searched, unless a note says otherwise: up to three sorts with the face itself, at the roomiest places that the layer leaves, and the likeliest of a few sorts of attack on the inhibitor. For each, the precursor was lowered into the layer from up to 32 starts, held with its bonds half made, and annealed. The lowest structures were climbed to saddles, or scanned along those bonds. Where the top was low, the precursor was also drawn back out by stages, to look for a higher point on its way in. DFT then converged the best path's top and its products, but didn't follow the path between them. A saddle has a negative curvature in DFT along the reacting bonds, and may have soft unstable motions besides. Where none was reached, the top is a structure that springs held, without the springs' energy, which can lie above or below the true saddle. Where the way in has a top too, the values are for the one whose free energy at 500 K is estimated to be higher, and each rate takes whichever is higher by its own method and temperature. A second learned potential also annealed some of the best structures, and its structure is used where DFT found that clearly lower. A lower pose or path, or another reaction altogether, may exist.", "states": "All of these are r²SCAN+rVV10's, unless a key names another method. An atom's number is its place in the cell, and a bonded neighbour is any atom within about 1.3 times the sum of the covalent radii, which at a saddle can be a mere contact. Energies count from the surface before the step, with any arriving gas far away. The dipole is the whole cell's, and is positive where its positive end is on top. The room above a site is the mean distance to the inhibitors' nearest heavy atom from points 1.5, 3 and 4.5 Å above it, each counted up to 6 Å. Positions are those of the precursor and the atoms that hold it, with the vacuum along +z.", "rates": "Rates are by transition-state theory, from each named method's energies on r²SCAN+rVV10's structures, with a value for each temperature. The spread is the range of the methods' logarithms. rev-vdW-DF2 and optB88-vdW are close kin, so their agreement shows little. Gases are ideal, with their translation, rigid rotation, symmetry number and spin. Estimated vibrations come from a rule of ours, which turns a gas's rigid motions into soft vibrations and is fitted to calculated ones, so their prefactors are only typical ones. On 919 calculated states, most of them outside that fit, it misses the free energy's thermal part by 12% on average (about 13-fold in a rate at 280 °C), and by far more with bulky ligands, so it's shifted to match a like calculated state where there is one. For a bulky precursor that is bonded or reacting on an insulator's layer, that shift instead comes from fits of ours to how tightly its structure is held, made on about 4,000 calculated states. With each face left out in turn, they miss those states' thermal part by 5% on average (about threefold in a rate at 250 °C). They're less sure in the most crowded states, and at a top that is no saddle. On a conductor's layer the same fits are used, and are less sure, since they were made on insulators. They're corrected there by half of their mean miss on the clean face, for that precursor or else for others. Every site is taken to cover 0.2 nm², to match the calculated one, to ignore its neighbours and to trap each molecule that strikes it while it's empty. Desorption follows from that by detailed balance. “At once” marks a constant over kT/h, about 10¹³ s⁻¹, where this theory fails and no spread is given. A reaction's rate is how fast an unreacted site is converted for good, if that were its only reaction. A product can fall back until its by-product leaves, or until a further step uses it up, which is assumed to take a second. Only the time that a site spends unreacted is counted, so a rate can exceed that step's. A reaction with no barrier, whose product lies below the bound molecule, is taken straight from the gas, with no wait as that molecule, so its rate is an upper limit. The rate includes the wait for a molecule, so it can't exceed the collisions, and methods that all reach that limit may still differ on the barrier. Tunnelling, other conformers and a weakly bound molecule's free gliding are left out, so the spread isn't the whole error. These are single steps on an ideal face, and not rates of growth."}, "known_errors": ["This method's transition states missed our check against measurements: r²SCAN+rVV10 put 18 of 19, mostly of small molecules on silicon and metals, lower against the gas than experiments do, and was off by 0.38 eV on average (76% of their mean size, or 3.7 decades in a rate at 250 °C), and rev-vdW-DF2 by 0.30 eV (59%). A second check judged r²SCAN+rVV10's mean errors by pass marks that we fixed beforehand. Its measurements are mostly of small molecules, and its desorptions mostly of weakly bound ones, near 200 K. The 55 free-energy barriers to desorption from metals were 22% off, mostly too high, which passes, but is no better than guessing one value for all (rev-vdW-DF2 was 30% off, mostly too low, and misses). Without Au and Ag r²SCAN+rVV10's error is 32%, which would miss. The 31 on bare oxides and graphite were 18% off, which passes (rev-vdW-DF2 was 29% off, and misses). The 20 prefactors of desorption were 1.5 decades off, mostly too high, which only just passes, but is no better than guessing one value for all. The 16 free-energy barriers to a first reaction on metals were 26% off, mostly too low, which misses (rev-vdW-DF2 was 26% off, mostly too low, and misses). The 14 free-energy barriers to a layer's decomposition on metals were 51% off, mostly too high, which misses, and is no better than guessing one value for all (rev-vdW-DF2 was 50% off, and misses). The worst was four times too high, in a perfect layer that left its fragments no free site, and 3 more layers gave no value. The 10 chances that a precursor reacts at a collision were 4.2 decades off, too high in 8, which misses, and is no better than guessing one value for all (rev-vdW-DF2 was 4.0 decades off, too high in 8, and misses). About half of those references are our estimates from the dose that saturates a face, whereas the calculation is for its best site. The 12 chances that H₂ or CH₄ reacts at a collision with a metal were 1.6 decades off, too high in 12, which passes (rev-vdW-DF2 was 1.0 decades off, too high in 10, and passes). The 43 full layers' densities were 27% off, which misses. On metals the outcome was right for 42 of 43 molecules that react on heating, and 18 of 27 that leave whole, which misses. Another 5 of its slowest cases hadn't ended. No rate was checked for a precursor of Mo, Ru or Hf, on a native oxide, or for any precursor on a layer.", "The layer is one packing in a small periodic cell, on an ideal slab, and a missing molecule repeats in every cell. A real layer has a range of gaps, and boundaries and dirt, and can spread aside to make room. A co-reactant can also change it, as by hydrolysing a silane's remaining ligands. So these numbers don't say whether a real film grows. No barrier in a layer has been checked against a measurement.", "Forty cases on layers were searched again, from another seed and with twice the effort. In r²SCAN+rVV10, 76 bound states moved by 0.06 eV on average (5% of the binding), and three were lower by 0.2 to 0.9 eV. 126 reactions' tops moved by 0.15 eV (13% of their mean distance from the gas's level): 12 were lower by 0.2 to 1.3 eV, and 14 higher by 0.2 to 1.0. So the fastest rate at 250 °C moved over a hundredfold on 17 of 75 faces. Both searches share their potentials and their rules for sites, and can miss the same path.", "Outside the rates, energies are electronic ones, extrapolated to no smearing, with no zero-point, thermal or entropy terms and no spin–orbit coupling. They hold for this slab and coverage, and the slab's size wasn't varied for this case.", "These are calculated steps on ideal slabs, and no forecast of whether or where a film grows, even where the methods agree. A rule that we built on such steps called 22 of 50 published cases of selective deposition rightly (44%), where always saying “no selectivity” gets 25."], "on_the_full_layer": {"the_layer_alone": {"room_above_the_roomiest_site_Å": 3.5, "work_function_eV": 4.51, "dipole_e_Å": 0.55}, "binding": {"doubts": ["Some of these results are doubtful; see the notes after them."], "value": {"quantity": "adsorption energy of the whole precursor, which is negative where it binds", "eV": {"r²SCAN+rVV10": -1.41, "optB88-vdW": -1.16, "rev-vdW-DF2": -1.09}, "agreement": "The slab's 3 methods with dispersion agree on the sign, and span 0.32 eV, or 23% of r²SCAN+rVV10's value."}, "held_by": "bonding of its C to the face's Ru", "shortest_distances_Å": {"its C to the face's Ru": 2.4}, "height_of_its_Ru_above_the_undisturbed_layer's_highest_heavy_atom_Å": -1.6, "bader_charge_of_the_bound_molecule_e": -0.06, "notes_on_the_results": {"doubts": ["The search moved inhibitors by up to 1.6 Å across the face, and the energies include that. No barrier to those moves was calculated, so the layer may block more than this shows."]}}, "reactions": [{"sort": "scission of its Ru–CO bond", "equation": "Ru(tmm)(CO)₃ → Ru(tmm)(CO)₂* + CO*", "outcome": "DFT converged a saddle, which in the learned potential leads from the whole precursor to the products. That top lies below the bound precursor, so no barrier from there was found.", "doubts": ["Some of these results are doubtful; see the notes after them."], "values": [{"quantity": "energy of the saddle, from the layer and the gas apart", "eV": {"r²SCAN+rVV10": -3.23, "optB88-vdW": -2.68, "rev-vdW-DF2": -2.75}, "agreement": "The slab's 3 methods with dispersion agree on the sign, and span 0.55 eV, or 17% of r²SCAN+rVV10's value."}, {"quantity": "that top less the same reaction's on the clean face, each from its own reactants apart, in its own cell and at its own best site, which needn't be the same one", "eV": {"r²SCAN+rVV10": 0.71, "optB88-vdW": 0.47, "rev-vdW-DF2": 0.59}, "agreement": "The slab's 3 methods with dispersion agree on the sign, and span 0.24 eV, or 34% of r²SCAN+rVV10's value."}, {"quantity": "reaction energy with all the products on the surface, from the layer and the gas apart", "eV": {"r²SCAN+rVV10": -3.47, "optB88-vdW": -3.01, "rev-vdW-DF2": -3.03}, "agreement": "The slab's 3 methods with dispersion agree on the sign, and span 0.46 eV, or 13% of r²SCAN+rVV10's value."}], "states": [{"state": "the reaction's top", "energy_eV": -3.23, "lengths_Å": {"Ru129–C144": 2.75, "Ru129–Ru79": 2.73, "C144–Ru79": 1.9}, "height_of_its_Ru_above_the_undisturbed_layer's_highest_heavy_atom_Å": -3.4, "bonded_neighbours_Å": {"Ru79": "C144 1.90, 10 Ru at 2.66 to 2.74", "Ru129": "C140 1.87, C142 1.99, C131 2.16, C130 2.19, C132 2.23, Ru84 2.68, Ru83 2.71, Ru79 2.73", "C144": "O145 1.18, Ru79 1.90, Ru99 2.36"}, "bader_charges_e": {"Ru79": 0.1, "Ru129": 0.65, "C144": 0.74}, "work_function_eV": 4.64, "dipole_e_Å": 0.42}, {"state": "the products on the surface", "energy_eV": -3.47, "lengths_Å": {"Ru129–C144": 3.85, "Ru129–Ru79": 2.6, "C144–Ru79": 3.31}, "height_of_its_Ru_above_the_undisturbed_layer's_highest_heavy_atom_Å": -3.5, "bonded_neighbours_Å": {"Ru79": "10 Ru at 2.55 to 2.72", "Ru129": "C140 1.86, C142 1.98, C131 2.16, C132 2.22, C130 2.24, Ru79 2.60, Ru84 2.70, Ru83 2.71", "C144": "O145 1.15, Ru99 1.87"}, "bader_charges_e": {"Ru79": -0.03, "Ru129": 0.59, "C144": 0.93}, "work_function_eV": 4.69, "dipole_e_Å": 0.39}], "positions_Å": {"the reaction's top": "Ru79 4.08 0.77 12.41; Ru82 8.08 3.12 12.30; Ru83 5.42 3.11 12.41; Ru84 2.72 3.08 12.42; Ru87 6.74 5.42 12.28; Ru99 5.46 -1.59 12.31; Ru129 4.05 2.36 14.63; C130 4.86 4.00 15.84; C131 5.91 3.24 15.25; C132 5.97 1.88 15.65; C133 6.70 3.76 14.10; H134 4.68 5.00 15.47; H135 4.61 3.83 16.88; H136 6.64 1.21 15.12; H137 5.78 1.62 16.68; H138 7.75 3.31 14.22; H139 6.85 4.85 14.30; C140 3.28 1.49 16.09; O141 2.80 0.95 16.99; C142 2.28 3.27 14.49; O143 1.42 3.69 15.16; C144 4.40 -0.28 13.96; O145 4.58 -0.90 14.95"}, "notes_on_the_results": {"doubts": ["Its own way in had a hump, which isn't counted, since in the learned potential another pose gets to the face more easily. No path between the two was searched.", "The search moved inhibitors by up to 1.7 Å across the face, and the energies include that. No barrier to those moves was calculated, so the layer may block more than this shows."]}}, {"sort": "the reaction of a pose as DFT relaxed it", "equation": "Ru(tmm)(CO)₃ → its products* (Ru–C parted)", "outcome": "A pose that the learned potential had reached from the gas, with springs keeping the precursor whole, reacted as DFT relaxed it. No barrier before that pose was searched for.", "doubts": ["Some of these results are doubtful; see the notes after them."], "values": [{"quantity": "reaction energy with all the products on the surface, from the layer and the gas apart", "eV": {"r²SCAN+rVV10": -3.53, "optB88-vdW": -2.92, "rev-vdW-DF2": -2.99}, "agreement": "The slab's 3 methods with dispersion agree on the sign, and span 0.61 eV, or 17% of r²SCAN+rVV10's value."}], "states": [{"state": "the products on the surface", "energy_eV": -3.53, "height_of_its_Ru_above_the_undisturbed_layer's_highest_heavy_atom_Å": -3.4, "bonded_neighbours_Å": {"Ru129": "C140 1.88, C144 1.98, C131 2.16, C132 2.17, C130 2.26, Ru79 2.60, Ru83 2.73, Ru84 2.88"}, "bader_charges_e": {"Ru129": 0.67}, "work_function_eV": 4.57, "dipole_e_Å": 0.48}], "notes_on_the_results": {"doubts": ["The search moved inhibitors by up to 1.7 Å across the face, and the energies include that. No barrier to those moves was calculated, so the layer may block more than this shows."]}}], "not_searched": ["No further reaction was searched, since in the learned potential the precursor reacts freely with the face itself."], "rates": {"celsius": [150, 250, 350], "gas_pressure_Pa": 10, "log10_collisions_with_a_site_per_second": [4.2, 4.2, 4.1], "the_whole_molecule": {"vibrations": "estimated", "entropy_of_adsorption_J_per_mol_K_at_250_C_and_1_bar": -185, "desorption": {"log10_prefactor_per_second_at_250_C": 17.6, "arrhenius_activation_energy_eV_at_250_C": {"r²SCAN+rVV10": 1.38, "rev-vdW-DF2": 1.07, "optB88-vdW": 1.14}, "log10_rate_constant_per_second": {"r²SCAN+rVV10": [1.1, 4.3, 6.4], "rev-vdW-DF2": [4.9, 7.3, 9.0], "optB88-vdW": [4.0, 6.6, 8.4], "spread": [3.8, 3.0, 2.6]}}, "log10_share_of_sites_taken_if_it_did_not_react": {"r²SCAN+rVV10": [0.0, -0.4, -2.3], "rev-vdW-DF2": [-0.8, -3.2, -4.8], "optB88-vdW": [-0.2, -2.4, -4.2], "spread": [0.8, 2.8, 2.5]}}, "reactions": [{"equation": "Ru(tmm)(CO)₃ → Ru(tmm)(CO)₂* + CO*", "vibrations": "estimated", "over_its_transition_state_from_the_bound_molecule": {"log10_rate_constant_per_second": {"r²SCAN+rVV10": ["at once", "at once", "at once"], "rev-vdW-DF2": ["at once", "at once", "at once"], "optB88-vdW": ["at once", "at once", "at once"]}}, "log10_reverse_rate_constant_per_second": {"r²SCAN+rVV10": [9.4, 9.9, 10.3], "rev-vdW-DF2": [9.0, 9.5, 10.0], "optB88-vdW": [8.4, 9.1, 9.6], "spread": [1.0, 0.8, 0.7]}, "log10_chance_that_a_colliding_molecule_reacts_before_it_leaves": {"r²SCAN+rVV10": [0.0, 0.0, 0.0], "rev-vdW-DF2": [0.0, 0.0, 0.0], "optB88-vdW": [0.0, 0.0, 0.0], "spread": [0.0, 0.0, 0.0]}, "log10_rate_per_site_per_second_if_it_were_the_only_reaction": {"r²SCAN+rVV10": [4.2, 4.2, 4.1], "rev-vdW-DF2": [4.2, 4.2, 4.1], "optB88-vdW": [4.2, 4.2, 4.1], "spread": [0.0, 0.0, 0.0]}}, {"equation": "Ru(tmm)(CO)₃ → its products* (Ru–C parted)", "note": "No barrier was found on the path to its product, so its rate is an upper limit.", "vibrations": "estimated", "log10_rate_per_site_per_second_if_it_were_the_only_reaction": {"r²SCAN+rVV10": [4.2, 4.2, 4.1], "rev-vdW-DF2": [4.2, 4.2, 4.1], "optB88-vdW": [4.2, 4.2, 4.1], "spread": [0.0, 0.0, 0.0]}}]}}, "on_the_layer_with_one_molecule_missing": {"the_layer_alone": {"room_above_the_roomiest_site_Å": 5.2, "work_function_eV": 4.69, "dipole_e_Å": 0.42}, "binding": {"value": {"quantity": "adsorption energy of the whole precursor, which is negative where it binds", "eV": {"r²SCAN+rVV10": -3.81, "optB88-vdW": -3.07, "rev-vdW-DF2": -3.24}, "agreement": "The slab's 3 methods with dispersion agree on the sign, and span 0.74 eV, or 19% of r²SCAN+rVV10's value."}, "held_by": "bonding of its C to the face's Ru, bonding of its Ru to the face's Ru and bonding of its O to the face's Ru", "shortest_distances_Å": {"its Ru to the face's Ru": 2.66, "its C to the face's Ru": 1.97}, "height_of_its_Ru_above_the_undisturbed_layer's_highest_heavy_atom_Å": -1.2, "bader_charge_of_the_bound_molecule_e": -1.07}, "reactions": [{"sort": "scission of its Ru–CO bond", "equation": "Ru(tmm)(CO)₃ → Ru(tmm)(CO)₂* + CO*", "outcome": "DFT converged a saddle, which in the learned potential leads from the whole precursor to the products. That top lies below the bound precursor, so no barrier from there was found.", "doubts": ["Some of these results are doubtful; see the notes after them."], "values": [{"quantity": "energy of the saddle, from the layer and the gas apart", "eV": {"r²SCAN+rVV10": -3.82, "optB88-vdW": -3.2, "rev-vdW-DF2": -3.26}, "agreement": "The slab's 3 methods with dispersion agree on the sign, and span 0.62 eV, or 16% of r²SCAN+rVV10's value."}, {"quantity": "that top less the same reaction's on the clean face, each from its own reactants apart, in its own cell and at its own best site, which needn't be the same one", "eV": {"r²SCAN+rVV10": 0.11, "optB88-vdW": -0.05, "rev-vdW-DF2": 0.07}, "agreement": "The slab's 3 methods with dispersion disagree on the sign, and span 0.16 eV, or 145% of r²SCAN+rVV10's value."}, {"quantity": "reaction energy with all the products on the surface, from the layer and the gas apart", "eV": {"r²SCAN+rVV10": -3.94, "optB88-vdW": -3.38, "rev-vdW-DF2": -3.43}, "agreement": "The slab's 3 methods with dispersion agree on the sign, and span 0.56 eV, or 14% of r²SCAN+rVV10's value."}], "states": [{"state": "the reaction's top", "energy_eV": -3.82, "lengths_Å": {"Ru115–C126": 2.51, "C126–Ru76": 2.74}, "height_of_its_Ru_above_the_undisturbed_layer's_highest_heavy_atom_Å": -1.2, "bonded_neighbours_Å": {"Ru76": "9 Ru at 2.56 to 2.76", "Ru115": "C128 2.04, C130 2.06, C117 2.08, C119 2.22, C116 2.24, C118 2.25, C126 2.51, Ru84 2.71, Ru89 2.72, Ru85 2.86", "C126": "O127 1.18, Ru85 1.88, Ru115 2.51"}, "bader_charges_e": {"Ru76": 0.07, "Ru115": 0.67, "C126": 0.78}, "work_function_eV": 4.58, "dipole_e_Å": 0.49}, {"state": "the products on the surface", "energy_eV": -3.94, "lengths_Å": {"Ru115–C126": 4.44, "C126–Ru76": 1.87}, "height_of_its_Ru_above_the_undisturbed_layer's_highest_heavy_atom_Å": -1.3, "bonded_neighbours_Å": {"Ru76": "C126 1.87, 9 Ru at 2.65 to 2.75", "Ru115": "C130 2.01, C128 2.02, C117 2.09, C119 2.23, C118 2.23, C116 2.24, Ru89 2.61, Ru84 2.64, Ru85 2.95", "C126": "O127 1.16, Ru76 1.87"}, "bader_charges_e": {"Ru76": 0.12, "Ru115": 0.62, "C126": 0.91}, "work_function_eV": 4.63, "dipole_e_Å": 0.44}], "positions_Å": {"the reaction's top": "Ru76 12.15 0.74 12.30; Ru83 18.90 3.12 12.35; Ru84 16.19 3.11 12.34; Ru85 13.49 3.09 12.46; Ru89 14.83 5.49 12.37; Ru115 15.09 4.02 14.64; C116 15.49 2.60 16.33; C117 15.15 3.92 16.73; C118 13.80 4.30 16.46; C119 16.11 4.92 16.40; H120 16.53 2.29 16.37; H121 14.74 1.82 16.39; H122 13.51 5.34 16.61; H123 13.02 3.56 16.53; H124 15.85 5.96 16.54; H125 17.17 4.67 16.45; C126 13.24 2.40 14.19; O127 12.79 1.73 15.05; C128 16.99 3.52 14.09; O129 18.10 3.37 14.55; C130 14.49 5.96 14.26; O131 14.11 6.92 14.86"}, "notes_on_the_results": {"doubts": ["The search moved inhibitors by up to 2.8 Å across the face, and the energies include that. No barrier to those moves was calculated, so the layer may block more than this shows."]}}], "not_searched": ["No further reaction was searched, since in the learned potential the precursor reacts freely with the face itself."], "note_on_the_rates": "The bound precursor hardly leaves at these temperatures, so its metal is taken up however slowly it then reacts.", "rates": {"celsius": [150, 250, 350], "gas_pressure_Pa": 10, "log10_collisions_with_a_site_per_second": [4.2, 4.2, 4.1], "the_whole_molecule": {"vibrations": "estimated", "entropy_of_adsorption_J_per_mol_K_at_250_C_and_1_bar": -208, "desorption": {"log10_prefactor_per_second_at_250_C": 18.8, "arrhenius_activation_energy_eV_at_250_C": {"r²SCAN+rVV10": 3.78, "rev-vdW-DF2": 3.22, "optB88-vdW": 3.05}, "log10_rate_constant_per_second": {"r²SCAN+rVV10": [-26.3, -17.6, -11.8], "rev-vdW-DF2": [-19.6, -12.2, -7.3], "optB88-vdW": [-17.6, -10.6, -5.9], "spread": [8.7, 7.0, 5.9]}}, "log10_share_of_sites_taken_if_it_did_not_react": {"r²SCAN+rVV10": [0.0, 0.0, 0.0], "rev-vdW-DF2": [0.0, 0.0, 0.0], "optB88-vdW": [0.0, 0.0, 0.0], "spread": [0.0, 0.0, 0.0]}}, "reactions": [{"equation": "Ru(tmm)(CO)₃ → Ru(tmm)(CO)₂* + CO*", "note": "By r²SCAN+rVV10 at 150 °C its product mostly falls back, so its rate rests on the assumed further step, and would be higher if that is quicker, as when its parts move apart on the metal or one of them desorbs.", "vibrations": "estimated", "over_its_transition_state_from_the_bound_molecule": {"log10_prefactor_per_second_at_250_C": 12.4, "log10_rate_constant_per_second": {"r²SCAN+rVV10": [12.7, 12.6, 12.6], "rev-vdW-DF2": [12.7, 12.6, 12.6], "optB88-vdW": ["at once", "at once", "at once"]}}, "log10_reverse_rate_constant_per_second": {"r²SCAN+rVV10": [10.5, 10.8, 10.9], "rev-vdW-DF2": [9.9, 10.2, 10.5], "optB88-vdW": [9.8, 10.1, 10.4], "spread": [0.7, 0.7, 0.5]}, "log10_rate_of_first_reaching_its_product_per_site_per_second": {"r²SCAN+rVV10": [4.2, 4.2, 4.1], "rev-vdW-DF2": [4.2, 4.2, 4.1], "optB88-vdW": [4.2, 4.2, 4.1], "spread": [0.0, 0.0, 0.0]}, "log10_rate_per_site_per_second": {"r²SCAN+rVV10": [2.1, 1.8, 1.6], "rev-vdW-DF2": [2.8, 2.4, 2.1], "optB88-vdW": [3.9, 3.5, 3.1], "spread": [1.8, 1.7, 1.5]}}]}}, "run_times": ["annealing of the layer with the learned potential PET-MAD and D3(BJ), 2 runs (114 to 128 atoms): 208 to 460 s each on 16 vCPUs (AMD EPYC, Intel Xeon).", "search for the precursor's poses on the layer with the learned potential PET-MAD and D3(BJ), 2 runs (131 to 145 atoms): 726 to 818 s each on 16 vCPUs (AMD EPYC).", "search for the precursor's reaction in the layer with the learned potential PET-MAD and D3(BJ), 2 runs (131 to 145 atoms): 2,830 to 2,992 s each on 16 vCPUs (AMD EPYC, Intel Xeon).", "r²SCAN+rVV10 relaxation of a molecule in the DFT code, with the learned potential PET-MAD choosing the steps (17 atoms): 42 s on 8 vCPUs (AMD EPYC).", "r²SCAN+rVV10 single point of a molecule in the DFT code, with a search for lower electronic states (17 atoms): 45 s on 8 vCPUs (AMD EPYC).", "r²SCAN+rVV10 relaxation, with the learned potential PET-MAD choosing the steps, 13 runs (114 to 145 atoms): 99 to 943 s each on 16 vCPUs (AMD EPYC, Intel Xeon).", "anneals by molecular dynamics, and relaxations with a learned potential, and not DFT, 5 runs (131 to 145 atoms): 125 to 233 s each on one shared H100.", "r²SCAN+rVV10 single point, with a search for lower electronic states, 9 runs (114 to 145 atoms): 1,488 to 5,018 s each on 16 vCPUs (AMD EPYC, Intel Xeon).", "r²SCAN+rVV10 search for a saddle in the DFT code, with the learned potential PET-MAD choosing the steps, 4 runs (131 to 145 atoms): 534 to 1,707 s each on 16 vCPUs (AMD EPYC, Intel Xeon).", "rev-vdW-DF2 single point, with a search for lower electronic states, 9 runs (114 to 145 atoms): 709 to 2,731 s each on 16 vCPUs (AMD EPYC, Intel Xeon).", "optB88-vdW single point, with a search for lower electronic states, 9 runs (114 to 145 atoms): 931 to 2,897 s each on 16 vCPUs (AMD EPYC, Intel Xeon).", "rev-vdW-DF2 single point of a molecule in the DFT code, with a search for lower electronic states (17 atoms): 36 s on 8 vCPUs (AMD EPYC).", "optB88-vdW single point of a molecule in the DFT code, with a search for lower electronic states (17 atoms): 38 s on 8 vCPUs (AMD EPYC)."]}